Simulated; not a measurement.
{"formula": "K2ReH9", "space_group": "P-62m", "property": "piezoelectric response", "method": {"name": "r²SCAN, from the Berry phases and stresses of strained cells, the Born charges and the vibrations at Γ, at 0 K", "program": "dft", "known_error": "In our tests of r²SCAN on three crystals like wurtzite, d₃₃ was 2 to 20% from the measured one, and a soft crystal's coefficients, or those whose electrons' and atoms' parts largely cancel, can be much further off."}, "notes": ["The H nuclei's zero-point motion is left out, and can change the response greatly where a hydrogen bond is short or a group of atoms turns easily.", "The coefficients are the independent ones of one domain, in Voigt's notation, with x along a and y in the plane of a and b. e is for a held strain, and d for a free crystal. Both change sign in the inverted crystal.", "The values leave out spin–orbit coupling.", "The remaining notes are on the crystal's structure and ground state.", "The gap in r²SCAN is typically 20 to 30% too narrow, by our tests.", "With spin–orbit coupling a gap in r²SCAN is usually too narrow, so it needn't be nearer the real one than the gap without."], "structure": {"cell": {"a": 9.508, "c": 5.516}, "sites": [["K", "3f", 0.408, 0, 0], ["K", "3g", 0.7372, 0, 0.5], ["Re", "1a", 0, 0, 0], ["Re", "2d", "1/3", "2/3", 0.5], ["H", "3f", 0.8241, 0, 0], ["H", "6i", 0.1271, 0, 0.2155], ["H", "6k", 0.1435, 0.51, 0.5], ["H", "12l", 0.2228, 0.6909, 0.2786]], "relaxed_in": "r²SCAN", "starting_structure": "a measured one from the Crystallography Open Database"}, "values": {"largest_longitudinal_e_C_per_m2": 0.15, "largest_longitudinal_d_pC_per_N": 8.4, "largest_shear_d_pC_per_N": 16.7, "size_of_hydrostatic_d_pC_per_N": 0.0, "largest_longitudinal_g_mV_m_per_N": 135, "largest_thickness_coupling_k2_percent": 1.1, "largest_shear_thickness_coupling_k2_percent": 3.9, "largest_clamped_film_e31f_C_per_m2": 0.22, "largest_harvesting_figure_GPa": 0.77, "e_C_per_m2": {"e11": 0.15}, "d_pC_per_N": {"d11": 8.4}, "elastic_constants_GPa": {"C11": 33.3, "C12": 15.8, "C13": 12.1, "C33": 30.4, "C44": 9.8}}, "ground_state": {"method": "r²SCAN", "program": "dft", "energy_above_hull_meV_per_atom": 0, "magnetic_order": "none"}, "notes_on_the_results": {"notes": ["The longitudinal e is largest in size along a, at +0.15 C/m². Of that, 0.00 comes from the electrons with the atoms held, and +0.15 from the atoms' shifts, to which the vibration at 133 cm⁻¹ (85% K and 14% Re, by kinetic energy) gives +0.11.", "A plate's most nearly longitudinal thickness vibration has a coupling k² of up to 1.1%, with the plate's normal along a. Along it, the static permittivity with the cell held is 6.7, and the stiffness against stretching is 33 GPa. A shear thickness vibration's k² is up to 3.9%, with the normal along the lattice's [1 −1 0]. Its motion is along (x, y, z) = (0.50, 0.87, 0.00), with an e of 0.15 C/m² in size and a stiffness at zero field of 8.8 GPa. The static permittivity along that normal is 6.7.", "In a film that its substrate holds in the plane, the transverse coefficient e₃₁,f, which is the charge on its faces for a stretch in the plane, is up to 0.22 C/m² in size, with the film's normal along a. With that normal, e₃₁,f is −0.22 C/m² for a stretch along (x, y, z) = (0.00, 1.00, 0.00), against −0.05 for one across that. Of the −0.22, 0.00 comes from the electrons with the atoms held, and −0.22 from the atoms' shifts, to which the vibration at 133 cm⁻¹ (85% K and 14% Re, by kinetic energy) gives −0.16. The harvesting figure e₃₁,f²/ε is up to 0.77 GPa, with the normal along a, where the film's relative permittivity is 6.8.", "In size, the largest longitudinal d is 8.4 pC/N, along a. The largest voltage coefficient g of a plate with electrodes on its faces, which is d over the free crystal's permittivity, both along its normal, is 135 mV m/N, along a. The largest shear coefficient of any cut is 16.7 pC/N in size, with the field along the lattice's [1 −1 0], and the shear in a plane that contains the field. The crystal isn't polar, so an equal pressure on all sides gives no polarisation."]}, "run_times": {"this_property": ["r²SCAN DFPT Γ-point phonons, permittivity and Born charges with their ground state (36 atoms, 36 k-points, further k-points of its own for the field's response): 45 s on 16 vCPUs (AMD EPYC).", "r²SCAN single point with Berry-phase polarisation, 3 runs (36 atoms, 45 k-points): 18 to 19 s each on 4 vCPUs (AMD EPYC), summing to 56 s.", "r²SCAN single point with Berry-phase polarisation, 2 runs (36 atoms, 45 k-points): 8 to 9 s each on 16 vCPUs (AMD EPYC).", "Together these used 20 vCPU-minutes."]}}